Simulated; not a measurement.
{"material": "amorphous In₆₈Sn₂₁Zn₁₁ oxide", "family": "amorphous oxide semiconductors", "design": {"base": "In", "second": "Zn", "second_percent": 11, "third": "Sn", "third_percent": 21, "fourth": null, "fourth_percent": 0}, "nominal_atomic_percent": {"In": 26.67, "O": 60.78, "Sn": 8.24, "Zn": 4.31}, "method": "One cell of this glass, which learned potentials quenched from the melt and DFT then relaxed. One cell's values scatter about the glass's. Springs kept the hot anions from pairing. So fast a quench leaves more disorder than a real glass has, and the composition may really crystallise or unmix. VASP then calculated the cells in r²SCAN+rVV10 at one k-point, without spin. A cell counts as relaxed if no force is over 0.15 eV/Å. A learned potential proposes how the ions follow a strain or a field, and directions in which it slides are pinned. That can leave one cell's modulus a fifth too high. The moduli are Voigt's averages, an upper bound. Neighbours are counted within 1.32 times the cation's usual distance to its three nearest anions, and their means are over the cations. The mean bond length averages each kind of bond's median. The formation energy is from the elements' crystals and molecules, whose runs had their own cutoff and k-meshes, with no correction. The electrons' responses are plain r²SCAN's. ε∞ is from our DFT code, by perturbation theory on a 3×3×3 mesh, with the cells as VASP had relaxed them. The ions' part of κ is VASP's, with Born charges from a finite field at one k-point. The spectrum is VASP's, of independent electrons on a 3×3×3 mesh, with the empty bands raised by HSE06's shift. Tauc's line is fitted where α is 30,000 to 200,000 per cm, and no gap is given where it ends well below the cells' lowest transitions. The index is at 633 nm, from our DFT code's ε∞, with that spectrum's dispersion.", "check_against_measurements": {"summary": "Against measurements on dense films and bulk glasses of oxides and oxynitrides, this method's mean error, and its root-mean-square error in a change, were: density 1% low and 5% (45 cases); Young's modulus 18% low and 21% (29 cases); index 1% high and 3% (34 cases); dielectric constant κ 3% low and 37% (76 cases); Tauc gap 13% low and 23% (31 cases, and 1 with no value). Over amorphous materials of all sorts, they were 1% high and 2% for 50 bond lengths, and 1% high and 13% for 53 coordination numbers. No formation energy or thermal conductivity was compared. Those cases had ε∞ from VASP's finite field at one k-point, so the index and κ with our DFT code's ε∞ haven't been compared with measurements.", "properties": {"density": {"bar": "met", "least_change_taken_as_resolved": "12%"}, "Young's modulus": {"bar": "missed, with an error in a change of 21% (23% among films), against a bar of 11% and 64% for predicting no change", "least_change_taken_as_resolved": "26%"}, "refractive index": {"bar": "missed, with an error in a change of 4.1% among films, against a bar of 3.5% and 19% for predicting no change", "least_change_taken_as_resolved": "7%"}, "dielectric constant κ": {"bar": "missed, with an error in a change of 37% (45% among films), against a bar of 15% and 90% for predicting no change", "least_change_taken_as_resolved": "57%"}, "mean bond length": {"bar": "missed, with an error in a change of 2.7% among films, against a bar of 2% and 22% for predicting no change", "least_change_taken_as_resolved": "4%"}, "mean coordination number": {"bar": "missed, with an error in a change of 13% (15% among films), against a bar of 10% and 69% for predicting no change", "least_change_taken_as_resolved": "17%"}}}, "atoms_in_the_cell": {"In": 26, "O": 60, "Sn": 8, "Zn": 5}, "density_g_per_cm3": 6.708, "youngs_modulus_gpa": 110.366, "mean_coordination": 5.462, "mean_bond_length_angstrom": 2.117, "formation_energy_ev_per_atom": -1.756, "static_dielectric_constant": 16.331, "refractive_index": 2.187, "bulk_modulus_gpa": 91.969, "shear_modulus_gpa": 42.449, "electronic_dielectric_constant": 4.463, "hse06_gap_between_levels_at_gamma_ev": 2.108, "failures": [], "structure_from_the_learned_potential": {"cubic_cell_side_angstrom": 10.915, "positions_angstrom": {"In": [[10.025, 8.879, 10.195], [5.323, 2.693, 2.093], [9.674, 4.154, 7.159], [4.335, 0.681, 9.535], [2.862, 5.119, 2.663], [5.194, 6.638, 7.073], [4.75, 5.575, 10.73], [7.326, 9.772, 7.956], [1.588, 3.815, 5.625], [9.198, 2.975, 1.087], [1.321, 0.949, 7.695], [3.643, 9.244, 5.747], [7.906, 5.469, 9.57], [6.424, 10.324, 0.629], [10.794, 8.63, 6.966], [0.557, 8.682, 3.784], [0.956, 2.211, 3.043], [1.581, 5.724, 8.631], [4.261, 3.848, 7.958], [0.025, 5.89, 1.007], [1.901, 3.44, 10.897], [9.492, 6.127, 3.895], [9.626, 1.515, 9.397], [5.738, 7.271, 3.84], [3.658, 10.646, 2.88], [9.741, 0.74, 5.265]], "O": [[9.214, 8.916, 8.332], [2.549, 9.653, 10.855], [2.943, 0.105, 4.899], [5.81, 10.088, 9.506], [10.587, 2.336, 7.753], [7.614, 3.661, 7.134], [6.768, 6.084, 0.304], [3.868, 7.458, 10.3], [5.338, 1.241, 0.461], [10.513, 7.312, 2.592], [7.878, 0.855, 8.354], [1.121, 7.85, 8.703], [2.172, 0.928, 1.91], [0.605, 5.064, 6.922], [0.17, 10.633, 6.487], [2.488, 1.611, 9.963], [4.783, 9.434, 1.582], [9.297, 4.866, 1.976], [8.545, 3.426, 9.882], [7.587, 6.858, 2.979], [5.498, 2.29, 8.755], [4.173, 7.209, 5.166], [3.939, 8.246, 7.532], [5.43, 0.536, 6.28], [7.044, 3.287, 1.124], [3.232, 5.494, 7.077], [9.753, 7.562, 5.47], [6.711, 8.043, 7.18], [1.598, 5.467, 4.275], [7.341, 10.844, 2.654], [9.061, 4.501, 5.04], [1.58, 8.346, 5.639], [0.306, 2.254, 5.006], [8.987, 5.952, 7.945], [2.911, 3.019, 4.086], [0.484, 4.837, 10.135], [2.436, 8.927, 2.892], [3.157, 4.554, 9.597], [2.774, 2.433, 6.921], [5.36, 9.399, 4.341], [0.101, 2.083, 0.127], [10.124, 10.238, 3.692], [8.451, 0.966, 0.253], [9.825, 1.693, 2.632], [8.254, 9.279, 0.68], [5.716, 5.335, 8.745], [10.837, 9.933, 0.974], [9.46, 6.932, 10.772], [8.058, 10.381, 5.847], [0.212, 10.802, 9.367], [5.079, 1.236, 3.601], [2.988, 10.599, 8.132], [6.094, 4.222, 3.425], [6.637, 6.007, 5.547], [1.187, 3.95, 1.898], [3.964, 4.01, 1.177], [7.583, 1.911, 5.128], [5.281, 3.219, 6.083], [2.021, 6.499, 1.186], [4.463, 6.605, 2.222]], "Sn": [[6.651, 0.02, 4.534], [9.228, 10.772, 1.929], [3.97, 1.793, 5.323], [6.731, 1.89, 7.118], [7.077, 4.068, 5.139], [1.261, 0.342, 0.169], [3.296, 8.052, 1.279], [2.903, 8.782, 9.07]], "Zn": [[8.201, 7.054, 6.54], [6.869, 2.3, 10.348], [2.39, 6.569, 5.599], [7.224, 5.057, 1.995], [8.119, 7.439, 1.213]]}}, "structure_relaxed_by_dft": {"cubic_cell_side_angstrom": 10.894, "positions_angstrom": {"In": [[10.032, 8.835, 10.176], [5.331, 2.68, 2.06], [9.637, 4.149, 7.229], [4.324, 0.67, 9.512], [2.853, 5.083, 2.689], [5.184, 6.605, 7.053], [4.75, 5.55, 10.715], [7.306, 9.739, 7.941], [1.536, 3.818, 5.618], [9.178, 2.984, 1.056], [1.331, 0.947, 7.667], [3.632, 9.253, 5.77], [7.891, 5.492, 9.579], [6.42, 10.291, 0.619], [10.774, 8.618, 6.96], [0.548, 8.666, 3.787], [0.935, 2.202, 3.02], [1.594, 5.73, 8.625], [4.246, 3.837, 7.936], [0.027, 5.873, 1.007], [1.905, 3.429, 10.869], [9.522, 6.092, 3.895], [9.611, 1.48, 9.372], [5.725, 7.267, 3.835], [3.665, 10.62, 2.873], [9.714, 0.747, 5.276]], "O": [[9.2, 8.921, 8.324], [2.569, 9.646, 10.838], [2.929, 0.125, 4.885], [5.781, 10.038, 9.482], [10.548, 2.297, 7.711], [7.589, 3.65, 7.127], [6.745, 6.102, 0.328], [3.853, 7.425, 10.289], [5.321, 1.216, 0.458], [10.474, 7.317, 2.566], [7.845, 0.848, 8.348], [1.11, 7.851, 8.722], [2.179, 0.932, 1.903], [0.587, 5.045, 6.952], [0.173, 10.612, 6.467], [2.483, 1.604, 9.915], [4.794, 9.386, 1.589], [9.279, 4.854, 1.986], [8.566, 3.44, 9.82], [7.588, 6.855, 3.012], [5.479, 2.277, 8.732], [4.16, 7.206, 5.154], [3.931, 8.205, 7.528], [5.405, 0.537, 6.263], [7.03, 3.304, 1.071], [3.217, 5.474, 7.048], [9.752, 7.557, 5.447], [6.689, 8.017, 7.161], [1.519, 5.475, 4.26], [7.323, 10.819, 2.646], [9.066, 4.489, 5.066], [1.588, 8.348, 5.642], [0.303, 2.242, 4.981], [8.947, 5.97, 7.936], [2.9, 3.063, 4.07], [0.483, 4.829, 10.11], [2.418, 8.92, 2.877], [3.155, 4.542, 9.576], [2.762, 2.437, 6.898], [5.335, 9.393, 4.335], [0.109, 2.072, 0.118], [10.098, 10.231, 3.688], [8.429, 0.958, 0.238], [9.791, 1.701, 2.606], [8.255, 9.258, 0.673], [5.71, 5.311, 8.734], [10.828, 9.919, 0.973], [9.434, 6.904, 10.75], [8.033, 10.353, 5.849], [0.232, 10.765, 9.337], [5.07, 1.249, 3.59], [2.998, 10.566, 8.08], [6.096, 4.188, 3.413], [6.622, 5.986, 5.532], [1.174, 3.945, 1.887], [3.954, 3.992, 1.171], [7.576, 1.903, 5.113], [5.268, 3.221, 6.06], [2.016, 6.477, 1.204], [4.448, 6.571, 2.244]], "Sn": [[6.637, 0.02, 4.523], [9.212, 10.753, 1.921], [3.952, 1.815, 5.293], [6.712, 1.879, 7.1], [7.08, 4.057, 5.131], [1.27, 0.34, 0.163], [3.295, 8.02, 1.291], [2.912, 8.765, 9.063]], "Zn": [[8.184, 7.038, 6.497], [6.857, 2.308, 10.281], [2.379, 6.56, 5.573], [7.204, 5.064, 2.004], [8.135, 7.432, 1.257]]}}, "run_times": ["r²SCAN response to a field in our DFT code, 4 runs (97 to 99 atoms): 30 to 36 s each on one H100."]}